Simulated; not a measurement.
{"formula": "Pb2CrCl6", "space_group": "P2_1/c", "property": "electric field gradients and quadrupole couplings", "method": {"name": "r²SCAN+U+rVV10 (U = 1 eV on Cr)", "program": "dft", "known_error": "In our tests on 74 crystals, none a known magnet or with a U, 83 quadrupole couplings lay typically 10% from the measured ones, but small ones can be far off, and in four salts with nearly degenerate d orbitals Fe's Mössbauer splittings were mostly 1.6 to 3 times too large."}, "notes": ["The gradients are for atoms at rest. Vzz is the tensor's principal value of largest size. A coupling is the size of eQVzz/h, for the isotope's tabulated quadrupole moment Q (Stone, IAEA, INDC(NDS)-0833, 2021). A site's number counts its element's sites in the structure's order.", "Spin–orbit coupling is left out, which can move the gradients at and beside Pb. In our tests it moved some heavy elements' by next to nothing, and Bi's in Bi₂Se₃ by over half.", "We haven't compared a gradient at Pb with measurement, so the known error doesn't cover it.", "The gradients are those of the magnetic state, whose order, uneven filling of the orbitals or slight distortion can give a site a gradient or an asymmetry that the structure's symmetry forbids. Where it makes a site's atoms differ, the largest is given. An NQR line leaves out the hyperfine field of that order, which would split it.", "The remaining notes are on the crystal's structure and ground state.", "In our tests on five chlorides and bromides, the gap in r²SCAN with a U was up to 1.5 eV too narrow.", "With spin–orbit coupling a gap in r²SCAN+U+rVV10 is usually too narrow, so it needn't be nearer the real one than the gap without.", "r²SCAN+U+rVV10 can choose the wrong magnetic order, or give one to a crystal that really has none."], "caution": "Some of these results are doubtful; see the notes after them.", "values": {"sites": {"Pb": {"Vzz_1e21_V_per_m2": -7.46, "asymmetry": 0.85}, "Cr": {"Vzz_1e21_V_per_m2": -4.83, "asymmetry": 0.23, "isotope": "53Cr", "quadrupole_coupling_size_MHz": 17.5, "highest_NQR_line_MHz": 8.85}, "Cl1": {"Vzz_1e21_V_per_m2": 6.02, "asymmetry": 0.4, "Vzz_axis": "towards a neighbouring Cr", "isotope": "35Cl", "quadrupole_coupling_size_MHz": 11.9, "highest_NQR_line_MHz": 6.1}, "Cl2": {"Vzz_1e21_V_per_m2": -5.74, "asymmetry": 0.82, "Vzz_axis": "at 84° to its shortest bond (to Pb)", "isotope": "35Cl", "quadrupole_coupling_size_MHz": 11.3, "highest_NQR_line_MHz": 6.27}, "Cl3": {"Vzz_1e21_V_per_m2": 5.68, "asymmetry": 0.73, "Vzz_axis": "at 13° to its shortest bond (to Cr)", "isotope": "35Cl", "quadrupole_coupling_size_MHz": 11.2, "highest_NQR_line_MHz": 6.08}}}, "structure": {"cell": {"a": 6.801, "b": 5.078, "c": 14.173, "beta": 116.27}, "sites": [["Pb", "4e", 0.3275, 0.1762, 0.8276], ["Cr", "2a", 0, 0, 0], ["Cl", "4e", 0.0831, 0.7481, 0.3767], ["Cl", "4e", 0.2806, 0.753, 0.1943], ["Cl", "4e", 0.3419, 0.2249, 0.0441]], "relaxed_in": "r²SCAN+U+rVV10 (U = 1 eV on Cr)", "starting_structure": "a calculated one from the Alexandria database"}, "ground_state": {"method": "r²SCAN+U+rVV10", "program": "dft", "energy_above_hull_meV_per_atom": 33, "magnetic_order": "antiferromagnetic"}, "notes_on_the_results": {"notes": ["By Löwdin's projections, Cl1's p orbital along the axis of Vzz holds 1.78 electrons, and the two across it 1.85 each on average; Cl2's p orbital along the axis of Vzz holds 1.90 electrons, and the two across it 1.79 each on average; Cl3's p orbital along the axis of Vzz holds 1.78 electrons, and the two across it 1.85 each on average. These counts move charge from anions to cations, so they compare only between sites with like neighbours, and to about 0.03 electron. In our tests an imbalance of under 0.2 electron followed the gradient poorly.", "Where the asymmetry is near 1, Vzz's sign and axis say little.", "The remaining notes are on the crystal's structure and ground state.", "The crystal's relaxation moved far from the starting structure.", "The electrons with a U may settle in several states, and this is the lowest that a search found in this cell.", "The ground state's band edges weren't searched for again with spin–orbit coupling, so its gap with that may be too wide."]}, "run_times": {"this_property": ["r²SCAN+U+rVV10 single point with electric field gradients (36 atoms, 48 k-points, spin-polarised): 51 s on 16 vCPUs (Intel Xeon).", "r²SCAN+U+rVV10 single point (36 atoms, 48 k-points, spin-polarised): 2.3 min on 16 vCPUs (Intel Xeon).", "Together these used 51 vCPU-minutes."]}}